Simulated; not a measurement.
{"formula": "Sr2PdAu2", "space_group": "C2/m", "property": "plasma frequency and Fermi velocity", "method": {"name": "r²SCAN", "program": "The DFT code and BoltzTraP2 26.3.1", "known_error": "In our tests on 28 metals, its plasma frequencies missed the measured ones by 13% in the median and were mostly too high, most of all in the magnets Fe and FeSn, at 1.7 and 2.6 times the measured."}, "notes": ["BoltzTraP2 interpolated the bands from 15594 irreducible k-points. The sums over the Fermi surface are at 300 K, without spin–orbit coupling. The plasma frequency is Drude's, unscreened. All electrons are taken to have one mean free path λ, which isn't calculated. Correlations that make electrons heavier are left out."], "structure": {"cell": {"a": 11.41, "b": 4.427, "c": 11.949, "beta": 118.08}, "sites": [["Sr", "4i", 0.0476, 0, 0.3591], ["Sr", "4i", 0.1968, 0, 0.1134], ["Pd", "4i", 0.2779, 0, 0.6864], ["Au", "4i", 0.3667, 0, 0.4176], ["Au", "4i", 0.4771, 0, 0.1095]], "relaxed_in": "r²SCAN", "starting_structure": "a calculated one from the Alexandria database"}, "values": {"plasma_frequency_eV": 3.38, "rms_fermi_velocity_1e5_m_per_s": 5.77, "resistivity_times_mean_free_path_1e-16_ohm_m2": 26.7, "lowest_plasma_frequency_eV": 2.92, "highest_plasma_frequency_eV": 3.92, "resistivity_times_mean_free_path_along_best_axis_1e-16_ohm_m2": 20.6, "resistivity_times_mean_free_path_along_worst_axis_1e-16_ohm_m2": 37.8}, "ground_state": {"method": "r²SCAN", "program": "dft", "energy_above_hull_meV_per_atom": 18, "magnetic_order": "none"}, "notes_on_the_results": {"notes": ["The plasma frequency is 3.92 eV at 16° from the normal to the ab plane, 3.23 along b and 2.92 at 16° from a, with a root mean square of 3.38. On their own k-mesh, these sums have 0.35 states per eV and atom at the Fermi level.", "The resistivity times λ is 20.6 × 10⁻¹⁶ Ω m² at 7° from [101], 26.8 along b and 37.8 at 10° from [10−1], with a harmonic mean of 26.7."]}, "run_times": {"this_property": ["r²SCAN single point with band energies, 31 runs (10 atoms, 200 k-points): from 14 s (bands at 112 k-points) to 57 s (bands at 1,039 k-points) on 16 vCPUs, summing to 17 min.", "BoltzTraP2, band interpolation and Boltzmann transport, 4 runs (10 atoms, 5 bands): from 4 s (112 irreducible k-points) to 13 s (1,713 irreducible k-points) on 4 vCPUs (Intel Xeon), summing to 27 s.", "BoltzTraP2, band interpolation and Boltzmann transport, 2 runs (10 atoms, 5 bands): 1.7 min (5,931 irreducible k-points) and 12 min (15,594 irreducible k-points) on 32 vCPUs.", "Together these used 12 vCPU-hours."]}}